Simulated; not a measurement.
{"formula": "Ba5AuI5", "space_group": "C2/m", "property": "phonon spectrum", "method": {"name": "harmonic phonons by finite displacements in r²SCAN+rVV10", "program": "The DFT code for the forces and phonopy 4.13 for the interpolation, with our own scripts for the force constants and sums", "known_error": "In our tests on crystals that r²SCAN makes magnetic metals, the highest optical frequency at Γ, without any longitudinal shift, was typically 4% from the measured one and at worst 19% (12 crystals), but it gave a stable ferromagnet (hcp Co) a large imaginary mode in two programs."}, "notes": ["The force constants are from frozen waves at 6 distinct wavevectors, on a superlattice that is at least 13 Å across. The softest waves were calculated again with more k-points.", "The electrons are smeared by 0.15 eV, which weakens any anomaly that comes from the Fermi surface.", "The sums over the modes are given whether or not the crystal survives to each temperature, and leave out anharmonicity, thermal expansion, the electrons' part and the spins' part.", "The k-points can move a metal's low modes far: in our tests a denser mesh raised one by half in one metal, and made a large imaginary one real in another.", "The spectrum is that of this magnetic state, and weak moments that the real metal lacks could hide an instability.", "An instability that the Fermi surface causes between the calculated wavevectors could be missed, as could a weak one to a uniform strain.", "The Debye temperature is that of a Debye spectrum with the same mean frequency, and can lie far from the usual one, which rests on the sound waves.", "The dispersion's lines are in the reciprocal axes of the conventional cell, and run from Γ up to the wave that doubles the primitive cell. A point with * is interpolated, which is least sure for the lowest branches, and can make a real mode imaginary.", "Wavevectors q are in the reciprocal axes of the conventional cell.", "The values leave out spin–orbit coupling.", "The remaining notes are on the crystal's structure and ground state.", "Without a U, r²SCAN+rVV10 can turn an insulating oxide or halide with moments into a metal.", "r²SCAN+rVV10 can give a metal moments that are too large, or that the real one lacks, and can choose the wrong order."], "caution": "Some of these results are doubtful; see the notes after them.", "structure": {"cell": {"a": 15.478, "b": 6.951, "c": 9.876, "beta": 109.49}, "sites": [["Ba", "2a", 0, 0, 0], ["Ba", "4i", 0.3491, 0, 0.6932], ["Ba", "4i", 0.3447, 0, 0.1478], ["Au", "2b", 0, 0.5, 0], ["I", "2d", 0, 0.5, 0.5], ["I", "4i", 0.1589, 0, 0.8106], ["I", "4i", 0.1814, 0, 0.3422]], "relaxed_in": "r²SCAN+rVV10", "starting_structure": "a calculated one from the Alexandria database"}, "values": {"has_imaginary_modes": false, "highest_frequency_cm-1": 107, "optical_frequencies_at_gamma_cm-1": [17, 30, 33, 36, 36, 37, 40, 42, 43, 58, 59, 61, 62, 66, 67, 69, 78, 81, 84, 92, 92, 95, 97, 99, 102, 102, 103, 105, 105, 105], "frequencies_at_zone_boundary_cm-1": {"q = (0, 0, 1/2)": [12, 14, 21, 26, 28, 32, 36, 36, 40, 40, 43, 43, 45, 55, 58, 61, 62, 67, 78, 79, 82, 86, 86, 90, 94, 94, 100, 102, 102, 104, 105, 105, 105], "q = (1, 0, 0)": [13, 22, 24, 24, 31, 33, 35, 35, 39, 40, 41, 45, 53, 55, 56, 59, 62, 67, 67, 80, 82, 87, 88, 88, 94, 97, 101, 102, 102, 104, 104, 105, 105], "q = (1/2, 1/2, 0)": [14, 22, 26, 36, 39, 42, 43, 45, 47, 52, 57, 63, 63, 70, 71, 71, 76, 78, 78, 79, 81, 81, 83, 84, 85, 93, 94, 95, 96, 98, 101, 104, 105], "q = (1/2, 1/2, 1/2)": [15, 24, 26, 36, 38, 40, 44, 44, 51, 55, 57, 61, 63, 66, 71, 71, 78, 79, 80, 80, 81, 82, 84, 84, 88, 90, 93, 95, 97, 97, 99, 104, 107], "q = (1, 0, 1/2)": [16, 16, 17, 22, 27, 27, 31, 37, 38, 41, 42, 44, 48, 56, 60, 65, 66, 68, 77, 78, 80, 84, 85, 91, 94, 95, 99, 102, 102, 104, 105, 105, 107]}, "dispersion_cm-1": {"(ζ, 0, 0)": {"ζ = 0": [0, 0, 0, 17, 30, 33, 35, 36, 37, 41, 42, 43, 58, 59, 61, 62, 66, 67, 69, 78, 81, 84, 92, 92, 95, 97, 99, 102, 102, 103, 105, 105, 105], "ζ = 1/2*": [11, 17, 18, 21, 29, 33, 35, 36, 39, 40, 44, 44, 48, 52, 57, 65, 67, 71, 72, 76, 80, 84, 89, 92, 95, 97, 101, 102, 102, 103, 105, 105, 105], "ζ = 1": [13, 22, 24, 24, 31, 33, 35, 35, 39, 40, 41, 45, 53, 55, 56, 59, 62, 67, 67, 80, 82, 87, 88, 88, 94, 97, 101, 102, 102, 104, 104, 105, 105]}, "(0, ζ, 0)": {"ζ = 0": [0, 0, 0, 17, 30, 33, 35, 36, 37, 41, 42, 43, 58, 59, 61, 62, 66, 67, 69, 78, 81, 84, 92, 92, 95, 97, 99, 102, 102, 103, 105, 105, 105], "ζ = 1/2*": [16, 20, 24, 38, 38, 39, 40, 50, 55, 55, 57, 59, 63, 64, 67, 74, 76, 78, 79, 80, 81, 82, 82, 85, 86, 91, 94, 95, 96, 98, 100, 104, 106], "ζ = 1": [13, 22, 24, 24, 31, 33, 35, 35, 39, 40, 41, 45, 53, 55, 56, 59, 62, 67, 67, 80, 82, 87, 88, 88, 94, 97, 101, 102, 102, 104, 104, 105, 105]}, "(0, 0, ζ)": {"ζ = 0": [0, 0, 0, 17, 30, 33, 35, 36, 37, 41, 42, 43, 58, 59, 61, 62, 66, 67, 69, 78, 81, 84, 92, 92, 95, 97, 99, 102, 102, 103, 105, 105, 105], "ζ = 1/4*": [8, 14, 16, 22, 29, 31, 34, 36, 38, 40, 43, 45, 50, 50, 60, 64, 67, 72, 73, 76, 81, 84, 88, 92, 95, 96, 100, 102, 102, 103, 105, 105, 105], "ζ = 1/2": [12, 14, 21, 26, 28, 32, 36, 36, 40, 40, 43, 43, 45, 55, 58, 61, 62, 67, 78, 79, 82, 86, 86, 90, 94, 94, 100, 102, 102, 104, 105, 105, 105]}}, "density_of_states": {"bin_width_cm-1": 10, "percent_of_modes": [0, 5, 5, 10, 11, 9, 11, 8, 11, 16, 13]}, "mean_frequency_cm-1": 67, "mean_frequency_by_element_cm-1": {"Ba": 73, "Au": 61, "I": 62}, "debye_temperature_of_the_mean_frequency_K": 128, "widest_gap_cm-1": 0, "zero_point_energy_meV_per_atom": 12.5, "vibrational_free_energy_meV_per_atom": {"50 K": 9, "100 K": -3, "200 K": -43, "298 K": -95, "600 K": -301, "1000 K": -634}, "vibrational_entropy_J_per_K_mol_atoms": {"50 K": 15.3, "100 K": 29.8, "200 K": 46.3, "298 K": 56.1, "600 K": 73.4, "1000 K": 86.1}, "isochoric_heat_capacity_J_per_K_mol_atoms": {"50 K": 18.1, "100 K": 22.9, "200 K": 24.4, "298 K": 24.7, "600 K": 24.9, "1000 K": 24.9}, "isochoric_specific_heat_at_298_K_J_per_g_K": 0.179, "mean_on_site_force_constant_N_per_m": {"Ba": 49, "Au": 50, "I": 35}, "rms_displacement_along_one_axis_at_298_K_Å": {"Ba": 0.151, "Au": 0.149, "I": 0.205}, "rms_displacement_along_one_axis_at_0_K_Å": {"Ba": 0.046, "Au": 0.042, "I": 0.054}, "rms_displacement_by_axis_at_298_K_Å": {"Ba": {"a": 0.165, "b": 0.143, "c": 0.145}, "Au": {"a": 0.161, "b": 0.154, "c": 0.135}, "I": {"a": 0.181, "b": 0.247, "c": 0.181}}}, "ground_state": {"method": "r²SCAN+rVV10", "program": "dft", "energy_above_hull_meV_per_atom": 37, "magnetic_order": "ferromagnetic", "kind_of_order_is_decided_in_this_method": false}, "notes_on_the_results": {"notes": ["The zone's boundary is listed only where a wave doubles the cell. The softest mode there has 50% of its kinetic energy on Ba, 33% on I and 17% on Au, and moves the atoms mostly along b.", "The spectrum has no gap wider than 6 cm⁻¹.", "It's calculated as a metal, without LO–TO splitting, so if the real crystal has a gap, the top of each band of modes may be too low.", "The forces are those of its calculated ferromagnetic order at 0 K.", "The remaining notes are on the crystal's structure and ground state.", "The magnetic order is undecided, since a rougher run with opposed spins, which are slight within the atomic spheres, ended near or below parallel spins and wasn't followed up."]}, "run_times": {"this_property": ["r²SCAN+rVV10 single point, 126 runs (spin-polarised): from 64 s (11 atoms, 192 k-points) to 14 min (22 atoms, 240 k-points) on 16 vCPUs, summing to 10 h.", "r²SCAN+rVV10 single point, 4 runs (22 atoms, 240 k-points, spin-polarised): 5.4 to 6.9 min each on 32 vCPUs, summing to 24 min.", "phonopy, phonon spectrum and thermal properties from given force constants (11 atoms): 1 s on 4 vCPUs (AMD EPYC).", "phonopy, phonon density of states from given force constants (11 atoms): 1 s on 4 vCPUs (AMD EPYC).", "phonopy, phonon dispersion from given force constants (11 atoms): 1 s on 4 vCPUs (Intel Xeon).", "Together these used 180 vCPU-hours."]}}